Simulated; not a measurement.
{"formula": "Zr2AlC", "space_group": "R-3m", "property": "relaxed structure and formation energy", "method": {"name": "r²SCAN", "program": "dft", "known_error": "On alloys and other crystals with few anions or none in our tests, it missed measured formation enthalpies by 0.05 eV per atom and volumes by 1.5% on average. Its competing phases and elements may have used any of our builds. Put on one zero, their energies agreed within 0.13 meV per atom in nine of ten, but about one magnetic run in fifty ended in another state."}, "notes": ["A learned potential took the relaxation's first steps, and DFT finished it. No distortion of lower symmetry was looked for, except any that an order of spins or orbitals brings, so the crystal may be unstable against one.", "The hull is built from a list of measured and predicted phases of these elements, in the same method. Most of those were relaxed by a learned potential and then loosely by DFT, which in a few left the potential's cell as it was.", "In our tests the cohesive energies of 22 transition metals missed by 0.4 eV per atom on average, and a compound carries its elements' errors in proportion.", "The states at the Fermi level are averaged over about 0.1 eV.", "The formation energy is relative to ω-Zr (lower in r²SCAN than its usual form), fcc Al and graphite."], "values": {"formation_energy_eV_per_atom": -0.717, "energy_above_hull_meV_per_atom": 74, "cohesive_energy_eV_per_atom": 6.36, "band_gap_eV": 0.0, "states_at_fermi_level_per_eV_per_atom": 0.3, "unenhanced_sommerfeld_coefficient_mJ_per_K2_per_mol_of_atoms": 0.7, "density_g_per_cm3": 5.31, "volume_Å3_per_atom": 17.3, "magnetic_order": "none", "dimensions_of_bonding": 3, "is_polar": false, "nearest_neighbours_Å": {"Zr–C": 2.3, "Zr–Al": 3.04}, "neighbours": {"Zr": "3 C at 2.30 Å, 3 Al at 3.04 Å and 9 Zr (3 at 3.18 and 6 at 3.32 Å)", "Al": "6 Zr at 3.04 Å and 6 Al at 3.32 Å [cuboctahedron]", "C": "6 Zr at 2.30 Å [CZr₆ octahedron]"}, "lowest_mixture_of_other_formulas": [{"formula": "Zr6C5", "space_group": "C2/m", "share_of_atoms": 0.55, "formation_energy_eV_per_atom": -0.975, "structure_is_from": "Alexandria"}, {"formula": "Zr6Al7", "space_group": "R-3m", "share_of_atoms": 0.39, "formation_energy_eV_per_atom": -0.558, "structure_is_by_analogy": true}, {"formula": "ZrAl2", "space_group": "P6_3/mmc", "share_of_atoms": 0.06, "formation_energy_eV_per_atom": -0.607, "structure_is_from": "the Materials Project"}], "energy_above_that_mixture_meV_per_atom": 74}, "measured": ["Measured on Zr2AlC (P63/mmc): density 5.3 g/cm³ (theoretical density from lattice parameters)."], "structure": {"cell": {"a": 3.316, "c": 21.796}, "sites": [["Zr", "6c", 0, 0, 0.2249], ["Al", "3a", 0, 0, 0], ["C", "3b", 0, 0, 0.5]], "relaxed_in": "r²SCAN", "before_relaxation": {"source": "a calculated one from the Alexandria database", "space_group": "R-3m", "cell": {"a": 3.328, "c": 21.864}, "sites": [["Zr", "6c", 0, 0, 0.2249], ["Al", "3a", 0, 0, 0], ["C", "3b", 0, 0, 0.5]]}}, "notes_on_the_results": {"notes": ["Through its 3 C, Zr shares edges with 3 Zr, and corners with 9 Zr (Zr–C–Zr 92 to 180°). That count leaves out Al.", "Another structure of this formula, one from the Materials Project in space group P6_3/mmc, lies 26 meV per atom below the crystal. That structure has a formation energy of −0.743 eV per atom and 17.4 Å³ per atom, and is listed with 8 atoms in its primitive cell. On its own mesh of k-points, that structure's gap is zero in r²SCAN.", "No lower state came from starting with parallel spins."]}, "run_times": {"relaxation_and_ground_state": ["The learned potential PET-MAD, first guess at the structure, which DFT may not use (4 atoms): 15 s on 4 vCPUs (Intel Xeon).", "r²SCAN single point, 4 runs (4 atoms): from 3 s (578 k-points, light settings) to 10 s (578 k-points, spin-polarised, light settings) on 4 vCPUs (AMD EPYC), summing to 28 s.", "r²SCAN relaxation (4 atoms, 675 k-points, 5 steps): 13 s on 4 vCPUs (AMD EPYC).", "r²SCAN relaxation (4 atoms, 3,200 k-points, 5 steps): 12 s on 16 vCPUs (AMD EPYC).", "r²SCAN single point with band energies (4 atoms, 722 k-points, bands at 319 k-points): 10 s on 4 vCPUs (AMD EPYC).", "Together these used 7.6 vCPU-minutes."]}}